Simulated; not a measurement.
{"formula": "Eu2Co(BO3)2", "space_group": "C2/m", "property": "magnetic ground state among collinear orders", "method": {"name": "r²SCAN+U (U = 2.3 eV on Co)", "program": "dft", "known_error": "On oxides and halides with a U in our tests, it told rightly whether a magnet has a net moment or is an antiferromagnet in 158 of 184, missed measured ordered moments by 0.3 μB on average, and gave an order to 10 of 11 that really have none. Its competing phases and elements may have used any of our builds. Put on one zero, their energies agreed within 0.13 meV per atom in nine of ten, but about one magnetic run in fifty ended in another state."}, "notes": ["The moments are spins alone, and a site's is that within a sphere whose radius is about 0.4 of its atom's shortest bond.", "A label such as O2 counts that element's sites, in the structure's order.", "The polarisation is averaged over about 0.1 eV.", "r²SCAN can make the volume of a compound of divalent Eu 5% too small."], "caution": "Some of these results are doubtful; see the notes after them.", "values": {"magnetic_order": "ferrimagnetic", "kind_of_order_is_decided_in_this_method": false, "net_moment_μB_per_formula_unit": 11.0, "magnetisation_T": 1.03, "site_moments_μB": {"Eu": 6.65, "Co": -2.38, "O2": -0.03}, "spin_polarisation_at_fermi_level_percent": 100, "whole_band_gap_of_the_insulating_spin_eV": 4.08, "list_of_orders": [{"order": "the ground state's order (spins opposed in none of the Co–Co pairs at 5.08 Å, none at 5.22 Å, none at 6.08 Å and all of the Co–Eu pairs at 3.20 Å)", "energy_meV_per_magnetic_atom": -33}, {"order": "spins opposed in all of the Co–Co pairs at 5.08 Å, half at 5.22 Å, none at 6.08 Å and all of the Co–Eu pairs at 3.20 Å", "energy_meV_per_magnetic_atom": -30}, {"order": "spins opposed in none of the Co–Co pairs at 5.08 Å, none at 5.22 Å, all at 6.08 Å and all of the Co–Eu pairs at 3.20 Å", "energy_meV_per_magnetic_atom": -28}, {"order": "parallel spins", "energy_meV_per_magnetic_atom": 0}]}, "structure": {"cell": {"a": 9.073, "b": 5.098, "c": 6.072, "beta": 117.66}, "sites": [["Eu", "4i", 0.2059, 0, 0.6934], ["Co", "2a", 0, 0, 0], ["B", "4i", 0.4506, 0, 0.2442], ["O", "4i", 0.2819, 0, 0.1566], ["O", "8j", 0.039, 0.2675, 0.2877]], "relaxed_in": "r²SCAN+U (U = 2.3 eV on Co)", "starting_structure": "a calculated one from the Open Quantum Materials Database"}, "ground_state": {"method": "r²SCAN+U", "program": "dft", "energy_above_hull_meV_per_atom": 82}, "notes_on_the_results": {"notes": ["By their coarse meshes of k-points, the list's energies can be several meV off.", "The lowest calculated mixture of competing phases rests on the fitted energy of Co, with which that metal's compounds are usually off by 0.1 eV for each of its atoms, and seldom by over 0.3. Alloys and other metal-rich compounds of Co are left out in r²SCAN+U, and one of them might lower the mixture.", "Going by its formulas, the lowest mixture of competing phases holds more trivalent Eu than the crystal does. r²SCAN binds that ion too weakly, and so puts the crystal too low against that mixture.", "The magnetic order is undecided, since the lowest states are too close to rank with confidence. One of them has opposed spins and no net moment, and the values are for another. Spins are opposed in all of the Co–Eu pairs at 3.19 Å and in none of the Eu–Eu pairs at 3.37 Å.", "This is the lowest state found from 13 collinear starts. The list's distances and energies, per Eu or Co atom, are from rougher runs with fewer k-points, on the structure relaxed from parallel spins. With the two compared states relaxed and with the full k-points, this state lies 36 meV per Eu or Co atom below parallel spins. The list leaves out further states, from −27 up.", "The electrons with a U may settle in several states, and this is the lowest that a search found in this cell.", "The ground state's Fermi level lies about 0.2 eV below a gap of about 1.0 eV, with 1 hole between them for every 11 atoms. It is a half-metal, with its gap in the minority spin. r²SCAN puts europium's filled 4f states too high, which often closes a gap, and then makes its magnetic order and spin polarisation unreliable. In that functional the crystal's electrons nearly fill whole bands, so the real one may well be a semiconductor."]}}